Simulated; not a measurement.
{"formula": "C20H15OPS2", "space_group": "P-1", "property": "electric field gradients and quadrupole couplings", "method": {"name": "r²SCAN+rVV10", "program": "dft", "known_error": "In our tests on 74 crystals, 83 quadrupole couplings of various elements lay typically 10% from the measured ones, and within 25% four times in five, though small ones can be far off."}, "notes": ["The gradients are for atoms at rest. Vzz is the tensor's principal value of largest size. A coupling is the size of eQVzz/h, for the isotope's tabulated quadrupole moment Q (Stone, IAEA, INDC(NDS)-0833, 2021). A site's number counts its element's sites in the structure's order.", "Our tests had no ²H. Where water or a CH₃, NH₃ or NH₄ group turns, a measured coupling is an average, and can be far smaller.", "The remaining notes are on the crystal's structure and ground state.", "In a crystal of molecules, the gap in r²SCAN+rVV10 was typically 35 to 45% narrower than by G₀W₀ in our tests."], "caution": "Some of these results are doubtful; see the notes after them.", "values": {"sites": {"C1": {"Vzz_1e21_V_per_m2": 2.12, "asymmetry": 0.05}, "C2": {"Vzz_1e21_V_per_m2": -1.72, "asymmetry": 0.68}, "C3": {"Vzz_1e21_V_per_m2": 3.24, "asymmetry": 0.13}, "C4": {"Vzz_1e21_V_per_m2": 3.0, "asymmetry": 0.15}, "C5": {"Vzz_1e21_V_per_m2": -1.98, "asymmetry": 0.04}, "C6": {"Vzz_1e21_V_per_m2": 1.98, "asymmetry": 0.22}, "C7": {"Vzz_1e21_V_per_m2": -2.3, "asymmetry": 0.32}, "C8": {"Vzz_1e21_V_per_m2": 1.91, "asymmetry": 0.83}, "C9": {"Vzz_1e21_V_per_m2": 3.15, "asymmetry": 0.12}, "C10": {"Vzz_1e21_V_per_m2": 2.2, "asymmetry": 0.46}, "C11": {"Vzz_1e21_V_per_m2": 2.98, "asymmetry": 0.14}, "C12": {"Vzz_1e21_V_per_m2": 3.41, "asymmetry": 0.05}, "C13": {"Vzz_1e21_V_per_m2": 2.22, "asymmetry": 0.4}, "C14": {"Vzz_1e21_V_per_m2": 3.17, "asymmetry": 0.08}, "C15": {"Vzz_1e21_V_per_m2": 1.75, "asymmetry": 0.32}, "C16": {"Vzz_1e21_V_per_m2": 2.58, "asymmetry": 0.36}, "C17": {"Vzz_1e21_V_per_m2": 3.55, "asymmetry": 0.04}, "C18": {"Vzz_1e21_V_per_m2": 3.01, "asymmetry": 0.09}, "C19": {"Vzz_1e21_V_per_m2": 3.15, "asymmetry": 0.15}, "C20": {"Vzz_1e21_V_per_m2": 2.98, "asymmetry": 0.13}, "H1": {"Vzz_1e21_V_per_m2": 2.87, "asymmetry": 0.06, "isotope": "2H", "quadrupole_coupling_size_MHz": 0.198, "highest_NQR_line_MHz": 0.152}, "H2": {"Vzz_1e21_V_per_m2": 3.0, "asymmetry": 0.06, "isotope": "2H", "quadrupole_coupling_size_MHz": 0.207, "highest_NQR_line_MHz": 0.159}, "H3": {"Vzz_1e21_V_per_m2": 2.87, "asymmetry": 0.05, "isotope": "2H", "quadrupole_coupling_size_MHz": 0.198, "highest_NQR_line_MHz": 0.151}, "H4": {"Vzz_1e21_V_per_m2": 2.83, "asymmetry": 0.05, "isotope": "2H", "quadrupole_coupling_size_MHz": 0.196, "highest_NQR_line_MHz": 0.149}, "H5": {"Vzz_1e21_V_per_m2": 2.86, "asymmetry": 0.06, "isotope": "2H", "quadrupole_coupling_size_MHz": 0.198, "highest_NQR_line_MHz": 0.151}, "H6": {"Vzz_1e21_V_per_m2": 2.85, "asymmetry": 0.06, "isotope": "2H", "quadrupole_coupling_size_MHz": 0.197, "highest_NQR_line_MHz": 0.151}, "H7": {"Vzz_1e21_V_per_m2": 2.92, "asymmetry": 0.07, "isotope": "2H", "quadrupole_coupling_size_MHz": 0.202, "highest_NQR_line_MHz": 0.155}, "H8": {"Vzz_1e21_V_per_m2": 2.74, "asymmetry": 0.05, "isotope": "2H", "quadrupole_coupling_size_MHz": 0.189, "highest_NQR_line_MHz": 0.144}, "H9": {"Vzz_1e21_V_per_m2": 2.96, "asymmetry": 0.08, "isotope": "2H", "quadrupole_coupling_size_MHz": 0.205, "highest_NQR_line_MHz": 0.158}, "H10": {"Vzz_1e21_V_per_m2": 2.9, "asymmetry": 0.06, "isotope": "2H", "quadrupole_coupling_size_MHz": 0.2, "highest_NQR_line_MHz": 0.153}, "H11": {"Vzz_1e21_V_per_m2": 2.77, "asymmetry": 0.08, "isotope": "2H", "quadrupole_coupling_size_MHz": 0.191, "highest_NQR_line_MHz": 0.147}, "H12": {"Vzz_1e21_V_per_m2": 2.87, "asymmetry": 0.05, "isotope": "2H", "quadrupole_coupling_size_MHz": 0.198, "highest_NQR_line_MHz": 0.151}, "H13": {"Vzz_1e21_V_per_m2": 2.74, "asymmetry": 0.08, "isotope": "2H", "quadrupole_coupling_size_MHz": 0.189, "highest_NQR_line_MHz": 0.146}, "H14": {"Vzz_1e21_V_per_m2": 2.71, "asymmetry": 0.07, "isotope": "2H", "quadrupole_coupling_size_MHz": 0.187, "highest_NQR_line_MHz": 0.143}, "H15": {"Vzz_1e21_V_per_m2": 2.93, "asymmetry": 0.07, "isotope": "2H", "quadrupole_coupling_size_MHz": 0.203, "highest_NQR_line_MHz": 0.156}, "P": {"Vzz_1e21_V_per_m2": 1.37, "asymmetry": 0.46}, "O": {"Vzz_1e21_V_per_m2": 8.73, "asymmetry": 0.08, "Vzz_axis": "towards a neighbouring P", "isotope": "17O", "quadrupole_coupling_size_MHz": 5.4, "highest_NQR_line_MHz": 1.62}, "S1": {"Vzz_1e21_V_per_m2": 16.8, "asymmetry": 0.54, "isotope": "33S", "quadrupole_coupling_size_MHz": 28.3, "highest_NQR_line_MHz": 14.8}, "S2": {"Vzz_1e21_V_per_m2": 16.3, "asymmetry": 0.58, "isotope": "33S", "quadrupole_coupling_size_MHz": 27.3, "highest_NQR_line_MHz": 14.4}}}, "structure": {"cell": {"a": 6.161, "b": 8.372, "c": 16.942, "alpha": 79.86, "beta": 83.43, "gamma": 71.66}, "sites": [["C", "2i", -0.0074, 0.3566, 0.1097], ["C", "2i", 0.0519, 0.2417, 0.9907], ["C", "2i", 0.0864, 0.186, 0.5769], ["C", "2i", 0.1285, 0.2902, 0.5074], ["C", "2i", 0.1606, 0.1626, 0.9217], ["C", "2i", 0.153, 0.2747, 0.052], ["C", "2i", 0.2297, 0.6141, 0.9072], ["C", "2i", 0.2432, 0.0295, 0.7968], ["C", "2i", 0.26, 0.6266, 0.6904], ["C", "2i", 0.2669, 0.0817, 0.6227], ["C", "2i", 0.2859, 0.4941, 0.2697], ["C", "2i", 0.3514, 0.2919, 0.4837], ["C", "2i", 0.3658, 0.7378, 0.7104], ["C", "2i", 0.3803, 0.4555, 0.691], ["C", "2i", 0.389, 0.1235, 0.8943], ["C", "2i", 0.4355, 0.049, 0.8235], ["C", "2i", 0.3929, 0.6054, 0.2883], ["C", "2i", 0.4052, 0.3224, 0.2704], ["C", "2i", 0.4917, 0.0809, 0.5982], ["C", "2i", 0.4681, 0.8137, 0.4714], ["H", "2i", -0.0126, 0.3709, 0.4721], ["H", "2i", 0.0385, 0.3935, 0.1619], ["H", "2i", 0.0861, 0.8158, 0.4031], ["H", "2i", 0.082, 0.6755, 0.6756], ["H", "2i", 0.1089, 0.5428, 0.2538], ["H", "2i", 0.2974, 0.3691, 0.6759], ["H", "2i", 0.3369, 0.2384, 0.0554], ["H", "2i", 0.2997, 0.7395, 0.2864], ["H", "2i", 0.3851, 0.5528, 0.874], ["H", "2i", 0.2943, 0.8159, 0.492], ["H", "2i", 0.3201, 0.2372, 0.2552], ["H", "2i", 0.3851, 0.3742, 0.43], ["H", "2i", 0.3649, 0.9997, 0.3674], ["H", "2i", 0.3955, 0.9871, 0.2071], ["H", "2i", 0.5172, 0.1494, 0.9244], ["P", "2i", 0.1861, 0.9539, 0.7117], ["O", "2i", 0.0622, 0.0332, 0.2854], ["S", "2i", -0.0056, 0.8964, 0.1401], ["S", "2i", 0.2432, 0.6861, 0.9943]], "relaxed_in": "r²SCAN+rVV10", "starting_structure": "a measured one from the Crystallography Open Database"}, "ground_state": {"method": "r²SCAN+rVV10", "program": "dft", "energy_above_hull_meV_per_atom": 188, "magnetic_order": "none"}, "notes_on_the_results": {"notes": ["By Löwdin's projections, O's p orbital along the axis of Vzz holds 1.54 electrons, and the two across it 1.77 each on average. These counts move charge from anions to cations, so they compare only between sites with like neighbours, and to about 0.03 electron. In our tests such counts followed large changes of a gradient, but not always those of about 10%.", "Where the asymmetry is near 1, Vzz's sign and axis say little.", "The remaining notes are on the crystal's structure and ground state.", "Its volume ends 6% smaller than in the measured structure from which it began. The calculation leaves out thermal and zero-point expansion."]}, "run_times": {"this_property": ["r²SCAN+rVV10 single point with electric field gradients (78 atoms, 48 k-points): 54 s on 16 vCPUs (Intel Xeon).", "r²SCAN+rVV10 single point (78 atoms, 48 k-points): 72 s on 16 vCPUs (Intel Xeon).", "Together these used 34 vCPU-minutes."]}}